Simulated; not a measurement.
{"formula": "Ba8Bi4O17", "space_group": "Cm", "property": "elastic stiffness", "method": {"name": "r²SCAN, from the stresses under small strains with the atoms relaxed, at 0 K", "program": "dft", "known_error": "In our tests of r²SCAN on semiconductors and insulators without moments, the bulk modulus was typically 6% from the measured one (167 crystals), and the shear modulus 4%, mostly too high (57)."}, "notes": ["The values leave out spin–orbit coupling.", "The remaining notes are on the crystal's structure and ground state.", "The gap in r²SCAN is typically 20 to 30% too narrow, by our tests."], "caution": "Some of these results are doubtful; see the notes after them.", "values": {"bulk_modulus_GPa": null, "shear_modulus_GPa": null, "young_modulus_GPa": null, "poisson_ratio": null, "elastically_stable": null, "elastic_constants_GPa": null, "density_g_per_cm3": 7.01}, "structure": {"cell": {"a": 19.806, "b": 8.801, "c": 6.284, "beta": 107.24}, "sites": [["Ba", "2a", 0, 0, 0], ["Ba", "2a", 0.3643, 0, 0.3025], ["Ba", "4b", 0.0204, 0.2381, 0.5123], ["Ba", "4b", 0.1906, 0.2364, 0.1719], ["Ba", "4b", 0.3287, 0.2563, 0.7841], ["Bi", "2a", 0.1789, 0, 0.654], ["Bi", "2a", 0.514, 0, 0.0137], ["Bi", "2a", 0.6747, 0, 0.6546], ["Bi", "2a", 0.8414, 0, 0.3322], ["O", "2a", 0.1116, 0, 0.3262], ["O", "2a", 0.0905, 0, 0.7783], ["O", "2a", 0.2663, 0, 0.5264], ["O", "2a", 0.25, 0, 0.9778], ["O", "2a", 0.459, 0, 0.6762], ["O", "2a", 0.5703, 0, 0.3655], ["O", "2a", 0.6081, 0, 0.94], ["O", "2a", 0.7398, 0, 0.4316], ["O", "2a", 0.7791, 0, 0.984], ["O", "2a", 0.8899, 0, 0.6787], ["O", "2a", 0.9431, 0, 0.3054], ["O", "4b", 0.1758, 0.2428, 0.6555], ["O", "4b", 0.331, 0.2674, 0.3358], ["O", "4b", 0.4658, 0.1976, 0.0674]], "relaxed_in": "r²SCAN", "starting_structure": "a calculated one from the Materials Project"}, "ground_state": {"method": "r²SCAN", "program": "dft", "energy_above_hull_meV_per_atom": 10, "magnetic_order": "none"}, "notes_on_the_results": {"notes": ["A strain of about 1% moves atoms by up to 0.39 Å, too far for the stresses to be taken as linear in it, so there are no reliable elastic constants. The crystal is very soft along that motion, or unstable. Atoms of the site O12, counting that element's sites in the structure's order, move furthest, one of them roughly along c, under the strain ε₅ = −1.5%, ε₆ = +1.5% (x along a and y in the plane of a and b).", "A linear fit to the stresses all the same gives, in GPa, C₁₁ = 98.9, C₁₂ = 44.9, C₁₃ = 57.9, C₂₂ = 133, C₂₃ = 53.6, C₃₃ = 122, C₄₄ = 16.3, C₅₅ = 43.5, C₆₆ = −17.1, C₁₅ = 5.7, C₂₅ = 4.2, C₃₅ = 15.1, C₄₆ = −15.6 (atoms relaxed under strains of about 1%, x along a and y in the plane of a and b). By those the crystal would be mechanically unstable, but such a fit can't show that it is. These numbers may be far off, and don't count as results.", "The remaining notes are on the crystal's structure and ground state.", "The crystal's relaxation moved far from the starting structure."]}, "run_times": {"this_property": ["r²SCAN relaxation in a fixed cell for the elastic constants (29 atoms, 48 k-points, 8 steps): 7 s on one H100 GPU.", "r²SCAN relaxation in a fixed cell for the elastic constants, 4 runs (29 atoms, 48 k-points): from 2.8 min (8 steps) to 12 min (11 steps) on 4 vCPUs, summing to 29 min.", "r²SCAN relaxation in a fixed cell for the elastic constants, 3 runs (29 atoms, 48 k-points): from 43 s (7 steps) to 2.3 min (12 steps) on 16 vCPUs (AMD EPYC), summing to 4.8 min.", "Together these used 3.2 vCPU-hours and 7 s of an H100."]}}